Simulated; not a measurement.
{"formula": "CuMgMn3O8", "space_group": "C2/m", "property": "relaxed structure and formation energy", "method": {"name": "r²SCAN+U (U = 3 eV on Cu and 1.7 eV on Mn)", "program": "dft", "known_error": "On oxides, oxysalts and halides of mono- and divalent Cu in our tests, each left out of the fit of its elements' energies, it missed measured formation enthalpies by 0.02 eV per atom on average. Its competing phases and elements may have used any of our builds. Put on one zero, their energies agreed within 0.13 meV per atom in nine of ten, but about one magnetic run in fifty ended in another state."}, "notes": ["A learned potential took the relaxation's first steps, and DFT finished it. No distortion of lower symmetry was looked for, except any that an order of spins or orbitals brings, so the crystal may be unstable against one.", "The hull is built from a list of measured and predicted phases of these elements, in the same method. Most of those were relaxed by a learned potential and then loosely by DFT, which in a few left the potential's cell as it was.", "The energies of the metals with a U, and of O₂, F₂ and Cl₂, each have a shift that is fitted to measured formation enthalpies.", "A label such as Mn1 counts that element's sites, in the structure's order.", "The formation energy is relative to Cu's fitted energy, hcp Mg, Mn's fitted energy and O₂'s fitted energy.", "In our tests on ten oxides and oxychlorides of divalent Cu, the gap in r²SCAN with a U missed measured ones by 0.4 eV on average, and was from 1.0 too narrow to 0.4 too wide.", "r²SCAN+U can choose the wrong magnetic order, or give one to a crystal that really has none.", "Where Cu is beyond divalent, the gap and the moments can be false: r²SCAN with a U gave both to LaCuO₃, whose films are paramagnetic metals (Wang et al., arXiv:2504.07369, 2025).", "With a U, an order of the d orbitals can distort a crystal far more than it really does."], "caution": "Some of these results are doubtful; see the notes after them.", "structure": {"cell": {"a": 9.867, "b": 5.857, "c": 5.975, "beta": 124.32}, "sites": [["Cu", "2a", 0, 0, 0], ["Mg", "2d", 0, 0.5, 0.5], ["Mn", "2b", 0, 0.5, 0], ["Mn", "4e", 0.25, 0.25, 0], ["O", "4i", 0.2397, 0, 0.1974], ["O", "4i", 0.2649, 0, 0.8032], ["O", "8j", 0.0189, 0.2773, 0.7874]], "relaxed_in": "r²SCAN+U (U = 3 eV on Cu and 1.7 eV on Mn)", "before_relaxation": {"source": "a calculated one from the Materials Project", "space_group": "R-3m", "cell": {"a": 5.866, "c": 15.043}, "sites": [["Cu", "3a", 0, 0, 0], ["Mg", "3b", 0, 0, 0.5], ["Mn", "9e", 0.5, 0, 0], ["O", "6c", 0, 0, 0.2675], ["O", "18h", 0.1529, 0.8471, 0.5971]]}}, "values": {"formation_energy_eV_per_atom": -1.839, "energy_above_hull_meV_per_atom": 57, "band_gap_eV": 1.29, "gap_is_direct": false, "least_direct_gap_eV": 1.52, "density_g_per_cm3": 4.43, "volume_Å3_per_atom": 10.97, "magnetic_order": "ferrimagnetic", "kind_of_order_is_decided_in_this_method": false, "net_moment_μB_per_formula_unit": 8.0, "dimensions_of_bonding": 3, "is_polar": false, "nearest_neighbours_Å": {"Mn–O": 1.89, "Cu–O": 1.96, "Mg–O": 2.08}, "neighbours": {"Cu": "6 O (2 at 1.96 and 4 at 2.13 Å) [CuO₆ octahedron, angles 81 to 99°]", "Mg": "6 O (4 at 2.08 and 2 at 2.15 Å) [MgO₆ octahedron, angles 78 to 102°]", "Mn1 and Mn2": "6 O at 1.89 to 1.93 Å [MnO₆ octahedron, angles 81 to 99°]", "O1 and O3": "2 Mn at 1.89 to 1.92 Å, 1 Cu at 1.96 to 2.13 Å and 1 Mg at 2.08 to 2.15 Å", "O2": "3 Mn (1 at 1.92 and 2 at 1.93 Å)"}, "shortest_distances_of_other_pairs_Å": {"Cu–Mn": 2.87, "Mn–Mn": 2.87, "Mg–Mn": 2.97}, "lowest_mixture_of_other_formulas": [{"formula": "Mg2Mn3O8", "space_group": "R-3m", "share_of_atoms": 0.5, "formation_energy_eV_per_atom": -2.27, "structure_is_by_analogy": true}, {"formula": "MnO2", "space_group": "P4_2/mnm", "share_of_atoms": 0.346, "formation_energy_eV_per_atom": -1.836, "structure_is_from": "the Materials Project"}, {"formula": "CuO", "space_group": "C2/c", "share_of_atoms": 0.154, "formation_energy_eV_per_atom": -0.813, "structure_is_from": "the Materials Project"}], "energy_above_that_mixture_meV_per_atom": 57}, "notes_on_the_results": {"notes": ["The crystal's relaxation began in space group R-3m with 13 atoms in the primitive cell, and didn't keep that symmetry.", "Through its 6 O, Cu shares edges with 6 Mn, and corners with 6 Mg. Through its 6 O, Mg shares edges with 6 Mn, and corners with 6 Cu. Through its 6 O, each Mn shares edges with 2 Cu, 2 Mg and 4 Mn.", "Another structure of this formula, one from the Materials Project in space group Cm, lies 6 meV per atom above the crystal.", "The magnetic order is undecided, since the lowest states are too close to rank with confidence.", "The gap depends on the order: in r²SCAN+U and on the same k-points, another state, with opposed spins and no net moment, has a gap that is 0.17 eV wider.", "Occupations of the d shells' natural orbitals, out of 1 for each spin, with U = 3 eV on Cu and 1.7 eV on Mn: Cu, majority 1.00 × 3, 0.99 × 2 and minority 1.00 × 3, 0.99, 0.29; Mn1, majority 0.99 × 3, 0.52, 0.50 and minority 0.33, 0.32, 0.13, 0.11, 0.10; Mn2, majority 1.00, 0.99 × 2, 0.52, 0.51 and minority 0.33, 0.31, 0.13, 0.11, 0.10.", "The electrons with a U may settle in several states, and this is the lowest that a search found in this cell. The orbitals with a U have less symmetry than the starting structure, and the atoms were free to follow.", "The band gap is indirect, from Γ to the zone-boundary point k = (1, 0, 0). Both edges of the gap belong to the majority spin. The least direct gap within one spin lies at the zone-boundary point k = (1, 0, 0). Here k is in the reciprocal axes of the conventional cell."]}, "run_times": {"relaxation_and_ground_state": ["The learned potential PET-OMat, first guess at the structure, which DFT may not use (13 atoms): 15 s on 4 vCPUs (Intel Xeon).", "r²SCAN+U single point (13 atoms, 4×4×4 k-mesh, spin-polarised): 22 s on 4 vCPUs (Intel Xeon).", "r²SCAN+U search for the lowest filling of the orbitals, 3 runs (13 atoms, 16 k-points, spin-polarised, light settings): 11 s to 2.5 min each on 4 vCPUs (Intel Xeon), summing to 3.5 min.", "r²SCAN+U single point, 29 runs: from 10 s (13 atoms, 48 k-points, spin-polarised, light settings) to 42 s (13 atoms, 4×4×4 k-mesh, spin-polarised) on 4 vCPUs (Intel Xeon), summing to 12 min.", "r²SCAN+U single point, 3 runs (spin-polarised): from 12 s (26 atoms, 24 k-points, light settings) to 20 s (13 atoms, 294 k-points) on 16 vCPUs (Intel Xeon), summing to 47 s.", "r²SCAN+U relaxation (13 atoms, 4×4×4 k-mesh, spin-polarised, 6 steps): 32 s on 4 vCPUs (Intel Xeon).", "r²SCAN+U relaxation, 6 runs (spin-polarised): from 17 s (13 atoms, 4×4×4 k-mesh, 6 steps) to 48 s (13 atoms, 294 k-points, 2 steps) on 16 vCPUs (Intel Xeon), summing to 2.8 min.", "r²SCAN+U single point with band energies, 3 runs (13 atoms, 294 k-points, spin-polarised): from 19 s (bands at 37 k-points) to 46 s (bands at 136 k-points) on 16 vCPUs (Intel Xeon), summing to 91 s.", "Together these used 2.5 vCPU-hours."]}}